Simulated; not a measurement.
{"film": "amorphous In–Si oxide (In:Si = 14:1)", "defect": "one added H", "series": "Added H atoms in amorphous In–Si oxide (In:Si = 14:1), from site to site", "method": "Plane-wave PAW DFT in our DFT code, at the one k-point (¼, ¼, ¼) and at the film's own fixed lattice. r²SCAN found the structures, with the middle of a smooth cutoff at 330 eV in the searches and then at 540 eV. HSE06, DD-PBE0 and HISS are single points at those structures, at 510 eV. DD-PBE0 has 1/ε∞ = 0.252 of exact exchange, by the film's calculated ε∞, and HISS is a double range-separated hybrid. An even number of electrons was relaxed without spin, and then tested for a lower magnetic state in r²SCAN, but in the hybrids only at saddles with a narrow gap. \"HSE06, relaxed\" is no single point, but has each structure converged again in HSE06. At each charge DFT relaxed starting structures about the site, and for a full shell that stayed there a learned potential proposed more. The lowest form at the site was taken, which needn't be the lowest in the cell. Where hops were searched, it then settled, step by step, into any lower minimum that it reaches with its electrons kept, either over less than 0.2 eV or, if that minimum is no hop away, by a way no higher than its lowest hop. Values are for the settled form unless they say otherwise. H was searched throughout one sphere, of radius 3.5 Å about an O, so its forms lie at different places. At +1 it's a hydroxyl. At −1 it was searched as H⁻ on metal, and separately as a hydroxyl beside two electrons that metals trap within 4.2 Å of the H, and a level takes the lower of those in each method unless it says otherwise. That second search mostly began by drawing two metals together as the O between them made way, or by making room for a lone pair on any Sn, Sb or Ge. It had no learned potential, hops or settling, so how fast its form arises is unknown, and charge 0 wasn't started from it. A hop moves an O or H by over 1.5 Å to another site, or changes what an H is bonded to. It keeps any trapped electrons at every minimum and saddle on its way, and in r²SCAN has a barrier back of at least 0.15 eV. Its barrier is r²SCAN's highest saddle over the start, with no zero-point energy or correction for images. Where it has several, those within 0.1 eV of that one were tested too, and some lower ones, as where its prefactor is large. Its rate adds the waiting time over any of them that lengthens the wait by a quarter or more in some method. An untested one may still be the slowest. A rate is along that one way, and counts no time in any minimum but the start. A hop's end may fall further. A single hop may be undone, so these aren't the activation energies of diffusion. Climbing-image nudged elastic bands (NEBs) ran towards the likeliest neighbouring minima. A saddle was sought at each hump, and any that converged was relaxed down both sides, until saddles, or NEBs with no hump, joined the two ends, or a few rounds had run. The lowest hops found are given, with each sort of end in turn. Rates are from harmonic transition-state theory with quantum modes and no thermal expansion, times Skodje and Truhlar's tunnelling factor for a parabolic barrier. A prefactor is one saddle's rate divided by exp(−barrier/kT), so it includes the zero-point energy, which the barrier leaves out. Every method's rate has r²SCAN's prefactor, in which any other mode within 15 cm⁻¹ of zero counts as 15. The modes are the whole cell's, at the lower cutoff. Structures and charges are r²SCAN's. A metal counts as bonded to O and to H within 2.65 and 2.45 Å for In and 2.15 and 1.95 Å for Si. A bond to O is broken or made if it passes that by 0.15 Å on both sides. Coordinates are in Å from the O, the vacant site, the H or the middle of two H.", "film's_making": "The film is modelled by 6 cubic and periodic cells of 152 atoms, with no surface and no hydrogen of their own. They're fully oxidised (In at +3, Si at +4), so no cation dopes them, and they have no carriers. A learned potential cooled each from a melt, at 30 K/ps from 1,900 to 700 K, at no pressure. Its cations began mixed at random, and cells so small can't show whether they would separate. 1 more of this film's cells was dropped for beginning to crystallise. r²SCAN relaxed the cells to zero pressure, though a cube keeps a shear stress, mostly of 1 to 2 GPa, and aged them: it put a vacancy (neutral, and +2) or a proton at each O, or a hydride beside each metal atom, relaxed, undid that and relaxed again, and kept forms that were over 0.04 eV lower with no O–O or metal–metal bond. A wider search can still find lower ones. A sputtered or ALD film isn't made so, and its structure may differ.", "known_errors": "A random sample of defects was repeated, across some tens of amorphous oxides of In or Sn with various other cations. At the same structures, 55 r²SCAN barriers differed in VASP by 0.04 eV (root mean square; 5% of their mean). Against the RPA at the same structures, 227 barriers differed by 14% of their mean in r²SCAN, 8% in HSE06, 7% in DD-PBE0 and 18% in HISS (root mean squares). On average r²SCAN's were 7% lower, and HISS's 7% higher. The following tests are of the same methods in amorphous In–Ga–Zn oxides, and not in this film. At 34 sites r²SCAN's search was repeated with twice the effort and another seed. Of their 50 lowest barriers, 37 stayed within 0.05 eV. The rest moved by a median of 24%, and three several-fold, mostly as the defect began in another form. At the full cutoff and with opposite finite differences, 12 hops' r²SCAN prefactors moved by 0.08 of a decade (root mean square; 20%), but the harmonic approximation itself wasn't tested. Converged again in cells eight times as large, in r²SCAN at the lower cutoff, 61 barriers moved by 0.10 eV (root mean square; 12% of their mean), and most where the defect rearranges the film widely. Nine more had saddles whose filled level lay over r²SCAN's conduction edge or within 0.3 eV of it, and at least four of those ionised. Even with their electrons kept at the defect, the nine fell by 25% on average (17% in HSE06 at those structures), and two by over 75%. ", "lab_check": "Nothing that this method gives for defects in this film has been checked against measurements. Against six measured amorphous oxides with Sn or Mg, HSE06's gaps were on average 31% too narrow, and HISS's and DD-PBE0's 12 and 15% off (root mean squares). What follows is of the same method in oxides of In, Ga and Zn alone. We found no measurement of single hops in a film, or of H⁻'s, so only H⁺'s long-range diffusion was tested. For H⁺ in crystalline In₂O₃, HSE06's diffusivity at 450 °C was 6 times the measured one, within our bar of 30 times, but its activation energy was 44% (0.21 eV) too high, which misses our bar of 25%. In amorphous InGaZnO₄, HSE06's diffusivity (a geometric mean of eight cells) was off from four measured ones by a factor of 12 (from the logarithms' root mean square), within the bar of 30, being about 12 times too low at 100 °C and 19 times too high at 400. Its activation energy was 54% (0.44 eV) over the slope through those four, which misses the bar of 25%, and the other methods' were 46 to 68% over. The search was widened after the first comparison, in which HSE06 had a factor of 14 and 61%. The four are from one study, by way of a later paper's figure, of films rich in H whose ratio we took to be 1:1:1, and don't lie on one line: deuterium's slope up to 200 °C is 0.89 eV, and H's from 300 °C is 1.29. In crystalline ZnO, where we set no bar as measured slopes disagree, HSE06's diffusivity at 300 °C was about 85 times two measured ones, which traps may lower. Models of films' anneals and transistors' drift that were built on like calculations have missed their tests against measurements.", "cell": {"atoms": "In56 Si4 O92", "side_Å": 12.57, "film's_density_g/cm³": 6.66}, "site": "cell 3, site 81, an O that was chosen at random, apart from its cell's others", "charges": [{"charge": "+1", "start": {"hydrogen_is": "a hydroxyl", "hydrogen": [{"nearest_O_Å": 0.995, "next_O_Å": 1.67, "between_those_O_Å": 2.64, "nearest_O's_metals": "In at 2.19 Å (5 O), In at 2.21 Å (6 O), In at 2.37 Å (6 O)", "Bader_charge_e": 0.61}]}, "search": "15 relaxations at neighbouring places, 30 NEBs and 26 saddles", "hops": [{"hop": "the proton moves to another O", "saddles_on_the_way": 1, "H_moves_Å": [1.39], "film's_change": {"furthest_move": "O by 0.80 Å", "move_over_0.5_Å": "2 O", "bonds_broken": "2 In–O", "bonds_made": "2 In–O"}, "saddle": {"its_unstable_mode_moves_most": "H", "hydrogen": [{"nearest_O_Å": 1.188, "next_O_Å": 1.26, "between_those_O_Å": 2.37, "nearest_O's_metals": "In at 2.20 Å (5 O), In at 2.26 Å (6 O), In at 2.33 Å (6 O)", "Bader_charge_e": 0.6}], "atoms_within_3.5_Å_of_the_moving_H_xyz": "H 0.00 0.00 0.00; O -1.06 0.41 -0.33; O 1.24 0.14 0.11; In 0.45 1.69 -1.28; O -0.78 -1.33 1.66; In -1.60 0.66 1.92; In -1.14 -2.40 0.01; O 0.71 -2.61 -1.02; In 2.45 -1.17 -1.07; In 1.90 0.51 2.16; O 0.17 0.60 3.30; In -3.18 0.23 -1.12; O -0.41 3.42 -0.51", "imaginary_wavenumber_cm⁻¹": 992}, "end": {"hydrogen_is": "a hydroxyl", "hydrogen": [{"nearest_O_Å": 0.98, "next_O_Å": 1.89, "between_those_O_Å": 2.58, "nearest_O's_metals": "In at 2.20 Å (5 O), In at 2.23 Å (6 O), In at 2.41 Å (6 O)", "Bader_charge_e": 0.6}]}, "end_over_the_start_eV": {"r²SCAN": 0.51, "HSE06": 0.55, "DD-PBE0": 0.55, "HISS": 0.59, "HSE06, relaxed": 0.55}, "barrier_eV": {"r²SCAN": 0.68, "HSE06": 0.7, "DD-PBE0": 0.71, "HISS": 0.75, "HSE06, relaxed": 0.7}, "barrier's_range_across_methods": {"eV": 0.07, "percent_of_their_mean": 9}, "zero-point_change_eV": -0.13, "rates": {"100 °C": {"prefactor_THz": 1300.0, "log10_of_the_rate_per_second": {"r²SCAN": 5.9, "HSE06": 5.6, "DD-PBE0": 5.6, "HISS": 5.0, "HSE06, relaxed": 5.6}, "range_in_decades": 0.9, "H's_rate_over_D's": 3.4}, "250 °C": {"prefactor_THz": 450.0, "log10_of_the_rate_per_second": {"r²SCAN": 8.1, "HSE06": 7.9, "DD-PBE0": 7.8, "HISS": 7.4, "HSE06, relaxed": 7.9}, "range_in_decades": 0.6, "H's_rate_over_D's": 2.5}, "400 °C": {"prefactor_THz": 260.0, "log10_of_the_rate_per_second": {"r²SCAN": 9.3, "HSE06": 9.2, "DD-PBE0": 9.1, "HISS": 8.8, "HSE06, relaxed": 9.2}, "range_in_decades": 0.5, "H's_rate_over_D's": 2.1}}}, {"hop": "the proton moves to another O", "saddles_on_the_way": 2, "at_the_highest": "H turns on its O", "H_moves_Å": [3.38], "film's_change": {"furthest_move": "In by 0.42 Å", "bonds_made": "2 In–O"}, "saddle": {"its_unstable_mode_moves_most": "H", "hydrogen": [{"nearest_O_Å": 0.96, "next_O_Å": 2.42, "between_those_O_Å": 2.88, "nearest_O's_metals": "In at 2.12 Å (5 O), In at 2.16 Å (6 O)", "Bader_charge_e": 0.5}], "atoms_within_3.5_Å_of_the_moving_H_xyz": "H 0.00 0.00 0.00; O 0.36 -0.86 0.22; In -0.83 0.91 -1.90; In 1.04 -0.26 2.14; O -2.25 -0.29 -0.85; O 1.61 1.46 1.15; In 1.35 -1.84 -1.42; O 1.06 1.98 -1.98; O 0.45 -0.59 -2.94; In -2.81 0.01 1.31; O -2.02 -1.93 1.36; O 2.80 -0.20 -1.60; O -1.51 2.70 -0.97; In 2.76 1.69 -0.56", "imaginary_wavenumber_cm⁻¹": 557}, "end": {"hydrogen_is": "a hydroxyl", "hydrogen": [{"nearest_O_Å": 0.967, "next_O_Å": 2.34, "between_those_O_Å": 2.74, "nearest_O's_metals": "In at 2.18 Å (6 O), In at 2.23 Å (6 O), In at 2.24 Å (5 O)", "Bader_charge_e": 0.55}]}, "end_over_the_start_eV": {"r²SCAN": 0.69, "HSE06": 0.7, "DD-PBE0": 0.7, "HISS": 0.69, "HSE06, relaxed": 0.71}, "barrier_eV": {"r²SCAN": 1.06, "HSE06": 1.02, "DD-PBE0": 1.02, "HISS": 0.98, "HSE06, relaxed": 1.03}, "barrier's_range_across_methods": {"eV": 0.08, "percent_of_their_mean": 8}, "zero-point_change_eV": -0.01, "rates": {"100 °C": {"prefactor_THz": 18.0, "log10_of_the_rate_per_second": {"r²SCAN": -1.1, "HSE06": -0.6, "DD-PBE0": -0.6, "HISS": 0.0, "HSE06, relaxed": -0.7}, "range_in_decades": 1.1, "H's_rate_over_D's": 1.4}, "250 °C": {"prefactor_THz": 19.0, "log10_of_the_rate_per_second": {"r²SCAN": 3.0, "HSE06": 3.4, "DD-PBE0": 3.4, "HISS": 3.8, "HSE06, relaxed": 3.4}, "range_in_decades": 0.8, "H's_rate_over_D's": 1.3}, "400 °C": {"prefactor_THz": 20.0, "log10_of_the_rate_per_second": {"r²SCAN": 5.3, "HSE06": 5.7, "DD-PBE0": 5.6, "HISS": 5.9, "HSE06, relaxed": 5.6}, "range_in_decades": 0.6, "H's_rate_over_D's": 1.3}}}, {"hop": "the proton moves to another O", "saddles_on_the_way": 1, "H_moves_Å": [2.67], "film's_change": {"furthest_move": "O by 0.84 Å", "move_over_0.5_Å": "1 O", "bonds_broken": "2 In–O", "bonds_made": "2 In–O"}, "saddle": {"its_unstable_mode_moves_most": "H", "hydrogen": [{"nearest_O_Å": 1.161, "next_O_Å": 1.27, "between_those_O_Å": 2.42, "nearest_O's_metals": "In at 2.05 Å (6 O), In at 2.07 Å (5 O), In at 2.48 Å (6 O)", "Bader_charge_e": 0.59}], "atoms_within_3.5_Å_of_the_moving_H_xyz": "H 0.00 0.00 0.00; O -0.48 -0.91 -0.54; O 0.32 1.07 0.60; In -1.57 1.32 -0.60; In 0.30 -2.08 0.95; In 2.22 0.93 -0.31; O 2.21 -1.05 0.57; O -2.27 1.02 1.29; O 1.60 0.56 -2.30; O -1.10 0.74 -2.70; In -0.81 -1.54 -2.48; O -1.56 -1.78 1.97; In -0.75 1.80 2.49", "imaginary_wavenumber_cm⁻¹": 747}, "end": {"hydrogen_is": "a hydroxyl", "hydrogen": [{"nearest_O_Å": 0.971, "next_O_Å": 1.9, "between_those_O_Å": 2.79, "nearest_O's_metals": "In at 2.20 Å (5 O), In at 2.21 Å (5 O), In at 2.64 Å (6 O)", "Bader_charge_e": 0.55}]}, "end_over_the_start_eV": {"r²SCAN": 0.76, "HSE06": 0.78, "DD-PBE0": 0.78, "HISS": 0.82, "HSE06, relaxed": 0.79}, "barrier_eV": {"r²SCAN": 1.15, "HSE06": 1.17, "DD-PBE0": 1.17, "HISS": 1.25, "HSE06, relaxed": 1.16}, "barrier's_range_across_methods": {"eV": 0.1, "percent_of_their_mean": 8}, "zero-point_change_eV": -0.12, "rates": {"100 °C": {"prefactor_THz": 840.0, "log10_of_the_rate_per_second": {"r²SCAN": -0.6, "HSE06": -0.8, "DD-PBE0": -0.9, "HISS": -1.9, "HSE06, relaxed": -0.8}, "range_in_decades": 1.3, "H's_rate_over_D's": 3.8}, "250 °C": {"prefactor_THz": 300.0, "log10_of_the_rate_per_second": {"r²SCAN": 3.4, "HSE06": 3.2, "DD-PBE0": 3.2, "HISS": 2.5, "HSE06, relaxed": 3.3}, "range_in_decades": 0.9, "H's_rate_over_D's": 2.6}, "400 °C": {"prefactor_THz": 180.0, "log10_of_the_rate_per_second": {"r²SCAN": 5.7, "HSE06": 5.5, "DD-PBE0": 5.5, "HISS": 4.9, "HSE06, relaxed": 5.5}, "range_in_decades": 0.7, "H's_rate_over_D's": 2.1}}}]}, {"charge": "−1", "start": {"hydrogen_is": "H on metal", "hydrogen": [{"nearest_O_Å": 2.419, "its_metals": "In at 1.92 Å (5 O), In at 1.95 Å (5 O)", "Bader_charge_e": -0.45}]}, "search": "22 relaxations at neighbouring places, 14 NEBs and 19 saddles", "ionising": "It can give electrons to the conduction band, as it becomes a hydroxyl. In r²SCAN the lowest such way found has its top 0.92 eV over the start. That is only an upper bound, and has no rate, since the band lies well over its true edge at this k-point.", "hops": [{"hop": "H moves among the metals", "saddles_on_the_way": 1, "H_moves_Å": [1.74], "film's_change": {"furthest_move": "O by 1.10 Å", "move_over_0.5_Å": "5 O", "bonds_broken": "6 In–O", "bonds_made": "5 In–O"}, "saddle": {"its_unstable_mode_moves_most": "H", "hydrogen": [{"nearest_O_Å": 2.315, "its_metals": "In at 1.89 Å (5 O)", "Bader_charge_e": -0.44}], "atoms_within_3.5_Å_of_the_moving_H_xyz": "H 0.00 0.00 0.00; In 1.71 -0.09 0.80; O 0.12 -2.28 0.37; O 0.62 1.54 1.72; In -1.43 0.68 1.95; O -0.84 0.36 -2.52; In -0.61 -1.99 -1.70; O 2.41 1.02 -1.02; O -2.27 1.73 0.40; In -2.54 0.92 -1.46; O -1.90 -1.42 1.99; In 0.94 1.73 -2.48; Si -0.98 -2.67 1.46; O 1.47 -2.08 -1.99; O -0.22 2.99 -1.29; O -2.64 -1.51 -1.47; In 0.13 3.34 0.73; O 2.81 -1.98 0.63", "imaginary_wavenumber_cm⁻¹": 92}, "end": {"hydrogen_is": "H on metal", "hydrogen": [{"nearest_O_Å": 2.223, "its_metals": "In at 1.94 Å (5 O), In at 1.98 Å (5 O)", "Bader_charge_e": -0.43}]}, "end_over_the_start_eV": {"r²SCAN": 0.68, "HSE06": 0.71, "DD-PBE0": 0.71, "HISS": 0.79, "HSE06, relaxed": 0.68}, "barrier_eV": {"r²SCAN": 0.91, "HSE06": 1.01, "DD-PBE0": 1.01, "HISS": 1.17, "HSE06, relaxed": 1.0}, "barrier's_range_across_methods": {"eV": 0.26, "percent_of_their_mean": 25}, "zero-point_change_eV": -0.07, "rates": {"100 °C": {"prefactor_THz": 520.0, "log10_of_the_rate_per_second": {"r²SCAN": 2.4, "HSE06": 1.1, "DD-PBE0": 1.1, "HISS": -1.1, "HSE06, relaxed": 1.2}, "range_in_decades": 3.5, "H's_rate_over_D's": 1.3}, "250 °C": {"prefactor_THz": 390.0, "log10_of_the_rate_per_second": {"r²SCAN": 5.8, "HSE06": 4.9, "DD-PBE0": 4.8, "HISS": 3.3, "HSE06, relaxed": 4.9}, "range_in_decades": 2.5, "H's_rate_over_D's": 1.2}, "400 °C": {"prefactor_THz": 340.0, "log10_of_the_rate_per_second": {"r²SCAN": 7.7, "HSE06": 7.0, "DD-PBE0": 7.0, "HISS": 5.8, "HSE06, relaxed": 7.0}, "range_in_decades": 1.9, "H's_rate_over_D's": 1.1}}}, {"hop": "H moves among the metals", "saddles_on_the_way": 1, "H_moves_Å": [3.68], "film's_change": {"furthest_move": "In by 1.30 Å", "move_over_0.5_Å": "1 In and 2 O", "bonds_broken": "1 In–O", "bonds_made": "3 In–O"}, "saddle": {"its_unstable_mode_moves_most": "H", "hydrogen": [{"nearest_O_Å": 2.146, "its_metals": "In at 1.74 Å (5 O)", "Bader_charge_e": -0.29}], "atoms_within_3.5_Å_of_the_moving_H_xyz": "H 0.00 0.00 0.00; In 0.47 1.54 0.67; O 0.34 -2.04 0.58; O -1.73 1.46 -0.07; O 2.31 0.44 -0.10; In -1.22 -2.06 -0.87; O -0.09 -1.15 -2.38; In 1.72 -0.07 -2.07; In 2.40 -1.78 0.56; In -1.61 0.81 -2.52; O -2.48 -1.84 0.84; O -2.76 -0.65 -1.53; In -0.87 -2.12 2.30; In -3.29 0.19 0.54; O -1.34 -0.20 3.05; O 0.63 1.43 -3.02; O 0.70 2.16 2.64", "imaginary_wavenumber_cm⁻¹": 351}, "end": {"hydrogen_is": "H on metal", "hydrogen": [{"nearest_O_Å": 2.46, "its_metals": "In at 1.86 Å (5 O), In at 2.01 Å (6 O)", "Bader_charge_e": -0.46}]}, "end_over_the_start_eV": {"r²SCAN": -0.06, "HSE06": -0.06, "DD-PBE0": -0.05, "HISS": -0.08, "HSE06, relaxed": -0.07}, "barrier_eV": {"r²SCAN": 1.17, "HSE06": 1.16, "DD-PBE0": 1.17, "HISS": 1.25, "HSE06, relaxed": 1.17}, "barrier's_range_across_methods": {"eV": 0.09, "percent_of_their_mean": 7}, "zero-point_change_eV": -0.04, "rates": {"100 °C": {"prefactor_THz": 120.0, "log10_of_the_rate_per_second": {"HSE06": -1.6, "DD-PBE0": -1.7, "HISS": -2.8, "HSE06, relaxed": -1.7}, "range_in_decades": 1.2, "H's_rate_over_D's": 1.4}, "250 °C": {"prefactor_THz": 110.0, "log10_of_the_rate_per_second": {"HSE06": 2.8, "DD-PBE0": 2.8, "HISS": 2.0, "HSE06, relaxed": 2.8}, "range_in_decades": 0.8, "H's_rate_over_D's": 1.4}, "400 °C": {"prefactor_THz": 110.0, "log10_of_the_rate_per_second": {"HSE06": 5.3, "DD-PBE0": 5.3, "HISS": 4.7, "HSE06, relaxed": 5.3}, "range_in_decades": 0.7, "H's_rate_over_D's": 1.3}}, "notes": ["At the saddle, in r²SCAN, the highest filled level lies over the conduction edge or within 0.3 eV of it, so in a larger cell the band may take its electrons."]}]}], "note_on_the_runs": "A run of rough relaxations has up to four, with the time of all and the steps of the longest.", "run_times": ["rough r²SCAN relaxations of a search, in our DFT code, 10 runs (153 atoms): 144 to 2,336 s each on 4 vCPUs (AMD EPYC, Intel Xeon).", "rough r²SCAN bands, with their saddles and descents, in our DFT code, 44 runs (153 atoms): 210 to 5,813 s each on 4 vCPUs (AMD EPYC, Intel Xeon).", "r²SCAN saddle search and single point, in our DFT code, 6 runs (153 atoms): 170 to 393 s each on 8 vCPUs (AMD EPYC, Intel Xeon).", "single points in HSE06, DD-PBE0, HISS, with the search for lower states, in our DFT code, 9 runs (153 atoms): 542 to 1,420 s each on 16 vCPUs (AMD EPYC, Intel Xeon).", "HSE06 saddle search and single point, in our DFT code, 5 runs (153 atoms): 531 to 1,345 s each on 16 vCPUs (AMD EPYC).", "r²SCAN relaxation and single point, in our DFT code, 5 runs (153 atoms): 150 to 256 s each on 8 vCPUs (AMD EPYC).", "HSE06 relaxation and single point, in our DFT code, 5 runs (153 atoms): 306 to 542 s each on 16 vCPUs (AMD EPYC, Intel Xeon).", "the whole cell's rough r²SCAN force constants, by finite differences, in our DFT code, 8 runs (153 atoms): 137 to 165 s each on one H100.", "single points in HSE06, DD-PBE0, HISS, with the search for lower states, in our DFT code (153 atoms): 1,275 s on 32 vCPUs (AMD EPYC).", "single points in r²SCAN, HSE06, DD-PBE0, HISS, with the search for lower states, in our DFT code, 2 runs (153 atoms): 45 to 57 s each on one H100."]}